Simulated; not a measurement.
{"formula": "Sr2CuAu6Sn", "space_group": "C2/m", "property": "orbital make-up of the electronic states", "method": {"name": "r²SCAN, with Löwdin's projections of the states", "program": "our DFT code", "known_error": "In our tests on 61 crystals, our DFT code and VASP agreed within 0.05 eV on a centre and 1 point on a share nine times in ten, but another choice of orbitals often changes a share by 10 to 60% of itself, and typically moves a centre by 0.1 eV, or by 0.3 for an early metal's d and 0.7 for a metal's p."}, "notes": ["Our DFT code projects the states on free atoms' orbitals, made orthogonal by Löwdin's method, and our own script averages over energy, so counts and shares are approximate.", "A shell's centre is the mean energy of the middle 80% of its filled states, over all its element's atoms, and its marks are the means around their 10% and 90% points. Its count includes its share of the bonds, so a formally empty shell has one too.", "Energies are from the Fermi level, and states are counted down to −12 eV, or −17 for Sn 5s and Sn 5p. A shell may have gaps between its marks, so its centre is a mean and needn't be a level. Weight in a distant band can pull a mark far out, and the centre too.", "Densities of states are of both spins, and are converged to about 5%, except beside narrow peaks and in dips. Those at the Fermi level are averaged over about 0.1 eV, so beside a steep edge they take in its tail.", "The empty d shell of Sr is projected on for the shares, and not for the counts.", "The d shell of Sr is wide enough to take in part of the neighbours' states, so its weight at the Fermi level can be too high.", "These states are calculated without spin–orbit coupling, which would split Au 5d and Sn 5p."], "caution": "Some of these results are doubtful; see the notes after them.", "values": {"filled_shells": {"Cu 3d": {"electrons_per_atom": 9.8, "centre_eV": -2.59, "lower_mark_eV": -4.5, "upper_mark_eV": -2.0}, "Au 5d": {"electrons_per_atom": 9.8, "centre_eV": -4.6, "lower_mark_eV": -6.0, "upper_mark_eV": -3.1}, "Sn 5s": {"electrons_per_atom": 1.6, "centre_eV": -7.65, "lower_mark_eV": -9.6, "upper_mark_eV": -1.6}, "Sn 5p": {"electrons_per_atom": 3.3, "centre_eV": -3.18, "lower_mark_eV": -6.7, "upper_mark_eV": -0.4}}, "states_at_the_fermi_level_per_eV_per_atom": 0.33, "mean_states_per_eV_per_atom_in_ranges_from_the_fermi_level": {"−1.5 to 0 eV": 0.34, "−0.3 to 0 eV": 0.35, "0 to 0.3 eV": 0.32, "0 to 1.5 eV": 0.4}, "shares_at_the_fermi_level_percent": {"Sr 4d": 23, "Sn 5p": 17, "Au 5d": 13, "Cu 3d": 3, "Sn 5s": 2, "the rest": 42}, "states_at_the_fermi_level_per_eV_per_atom_of_its_element": {"Sr 4d": 0.38, "Cu 3d": 0.098, "Au 5d": 0.072, "Sn 5s": 0.071, "Sn 5p": 0.57}}, "structure": {"cell": {"a": 13.107, "b": 5.589, "c": 9.019, "beta": 133.87}, "sites": [["Sr", "4i", 0.2535, 0, 0.7938], ["Cu", "2a", 0, 0, 0], ["Au", "4i", 0.242, 0, 0.3836], ["Au", "8j", 0.0002, 0.2473, 0.7604], ["Sn", "2d", 0, 0.5, 0.5]], "relaxed_in": "r²SCAN", "starting_structure": "a calculated one from the Alexandria database"}, "ground_state": {"method": "r²SCAN", "program": "our DFT code", "energy_above_hull_meV_per_atom": 89, "magnetic_order": "none"}, "notes_on_the_results": {"notes": ["Within 1.5 eV of the Fermi level the density of states, per eV and atom and averaged over about 0.1 eV, is highest (0.52) at the upper end of that range. Within 1.5 eV of the Fermi level it is lowest (0.28) at −1.10 eV.", "The rest of the states lies in shells that aren't named, such as most elements' outer s, or in no orbital, as between the atoms. At the Fermi level it is so large that the named shells are a poor description. Most metals' empty p shells aren't projected on, so their neighbours' counts and shares take in part of that weight."]}, "run_times": {"this_property": ["Our DFT code, r²SCAN single point with density of states, 2 runs (10 atoms, 8×8×8 k-mesh, 14×14×14 k-mesh for the density of states): 2.0 to 3.2 min each on 16 vCPUs (Intel Xeon).", "Of these, the runs added for the analysis of the shells (methods run: r²SCAN) used 33 vCPU-minutes.", "Of these, the runs added for the analysis of the Fermi level (methods run: r²SCAN) used 51 vCPU-minutes.", "A calculation may also rest on runs that weren't added for it."]}}